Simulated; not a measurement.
{"formula": "Ce2Zr2O7", "space_group": "Fd-3m", "property": "relaxed structure and formation energy", "method": {"name": "r²SCAN+U (U = 1 eV on Ce)", "program": "dft", "known_error": "On oxides and halides of Ce and uranium in our tests, it missed measured formation enthalpies by 0.04 eV per atom on average."}, "notes": ["A learned potential took the relaxation's first steps, and DFT finished it. No distortion of lower symmetry was looked for, except any that an order of spins or orbitals brings, so the crystal may be unstable against one.", "The hull is built from a list of measured and predicted phases of these elements, in the same method. Most of those were relaxed by a learned potential and then loosely by DFT, which in a few left the potential's cell as it was.", "The energies of the metals with a U, and of O₂, F₂ and Cl₂, each have a shift that is fitted to measured formation enthalpies.", "A label such as O1 counts that element's sites, in the structure's order.", "The formation energy is relative to Ce's fitted energy, ω-Zr (not its usual form) and O₂'s fitted energy.", "Our list of phases has no other structure of this formula, so none was compared.", "In our tests on UO₂, CeO₂ and CeF₃, the gap in r²SCAN+U was about 1 to 3 eV too narrow (against the measured gaps in Chen and Kaltsoyannis, J. Phys. Chem. C 126, 11426, 2022; Lukens et al., Chemical Science, 2023; and Itoh et al., Journal of Luminescence, 2009).", "r²SCAN+U can choose the wrong magnetic order, or give one to a crystal that really has none."], "caution": "Some of these results are doubtful; see the notes after them.", "values": {"formation_energy_eV_per_atom": -3.888, "energy_above_hull_meV_per_atom": 0, "band_gap_eV": 1.79, "gap_is_direct": true, "least_direct_gap_eV": 1.79, "density_g_per_cm3": 6.14, "volume_Å3_per_atom": 14.14, "magnetic_order": "ferromagnetic", "kind_of_order_is_decided_in_this_method": false, "net_moment_μB_per_formula_unit": 2.0, "dimensions_of_bonding": 3, "is_polar": false, "nearest_neighbours_Å": {"Zr–O": 2.1, "Ce–O": 2.33}, "neighbours": {"Ce": "8 O (2 at 2.33 and 6 at 2.62 Å, the nearest two 180° apart)", "Zr": "6 O at 2.10 Å [ZrO₆ octahedron, angles 82 to 98°]", "O1": "4 Ce at 2.33 Å", "O2": "2 Zr at 2.10 Å (130° apart) and 2 Ce at 2.62 Å"}, "shortest_distances_of_other_pairs_Å": {"Ce–Ce": 3.8, "Ce–Zr": 3.8, "Zr–Zr": 3.8}, "lowest_mixture_of_other_formulas": [{"formula": "Ce4Zr3O12", "space_group": "P-1", "share_of_atoms": 0.864, "formation_energy_eV_per_atom": -3.847, "structure_is_by_analogy": true}, {"formula": "ZrO2", "space_group": "P2_1/c", "share_of_atoms": 0.136, "formation_energy_eV_per_atom": -3.841, "structure_is_from": "the Materials Project"}], "energy_above_that_mixture_meV_per_atom": -42}, "measured": ["Measured: density 6.18 g/cm³ (pyrochlore)."], "structure": {"origin_choice": 2, "cell": {"a": 10.756}, "sites": [["Ce", "16c", 0, 0, 0], ["Zr", "16d", 0.5, 0.5, 0.5], ["O", "8a", 0.125, 0.125, 0.125], ["O", "48f", 0.4171, 0.125, 0.125]], "relaxed_in": "r²SCAN+U (U = 1 eV on Ce)", "before_relaxation": {"source": "a calculated one from the Materials Project", "space_group": "Fd-3m", "origin_choice": 2, "cell": {"a": 10.743}, "sites": [["Ce", "16c", 0, 0, 0], ["Zr", "16d", 0.5, 0.5, 0.5], ["O", "8a", 0.125, 0.125, 0.125], ["O", "48f", 0.4166, 0.125, 0.125]]}}, "notes_on_the_results": {"notes": ["The lowest orders that were compared lie within 1 meV per magnetic atom of each other, so in this method the crystal would order only below about 10 K, if at all, unless other pairs of spins couple more strongly.", "Through its 8 O, Ce shares edges with 6 Ce and 6 Zr. Through its 6 O, Zr shares edges with 6 Ce, and corners with 6 Zr (Zr–O–Zr 130°).", "The relaxed crystal is itself among the listed phases, one from the Materials Project, and the Materials Project or the COD lists a sample in its space group.", "The magnetic order is undecided, since the lowest states are too close to rank with confidence.", "An order of the f orbitals shifts atoms by up to 0.01 Å, which is averaged out in the structure that is given.", "Occupations of the f shells' natural orbitals, out of 1 for each spin, with U = 1 eV on Ce: Ce, majority 0.99, 0.05, 0.03, 0.02 × 2, 0.01 × 2 and minority 0.04, 0.02, 0.01 × 4, 0.00.", "The electrons with a U may settle in several states, and this is the lowest that a search found in this cell. The orbitals with a U have less symmetry than the starting structure, and the atoms were free to follow. The moment on Ce is the spin alone, without the orbital moment, which opposes the spin and is usually larger.", "The band gap is direct, at Γ. Both edges of the gap belong to the majority spin."]}, "run_times": {"relaxation_and_ground_state": ["r²SCAN+U single point, 11 runs (22 atoms): from 23 s (3×3×3 k-mesh, light settings) to 12 min (3×3×3 k-mesh, spin-polarised) on 4 vCPUs (AMD EPYC), summing to 32 min.", "r²SCAN+U single point, 5 runs (light settings): from 19 s (22 atoms, 3×3×3 k-mesh, spin-polarised) to 91 s (44 atoms, 32 k-points, spin-polarised) on 16 vCPUs (AMD EPYC), summing to 4.3 min.", "r²SCAN+U search for the lowest filling of the orbitals, 3 runs (22 atoms, 2×2×2 k-mesh, spin-polarised, light settings): 32 s to 3.8 min each on 4 vCPUs (AMD EPYC), summing to 5.2 min.", "r²SCAN+U relaxation, 5 runs (22 atoms, spin-polarised): from 53 s (3×3×3 k-mesh, 4 steps) to 4.2 min (5×5×5 k-mesh, 6 steps) on 16 vCPUs (AMD EPYC), summing to 11 min.", "r²SCAN+U relaxation, 2 runs (spin-polarised): 11 min (22 atoms, 128 k-points, 3 steps) and 14 min (44 atoms, 64 k-points, 2 steps) on 32 vCPUs (AMD EPYC).", "r²SCAN+U relaxation, with its SCF unconverged, 2 runs (spin-polarised, 1 step): 6.8 min (22 atoms, 128 k-points) and 12 min (44 atoms, 64 k-points) on 16 vCPUs (AMD EPYC).", "r²SCAN+U single point with band energies, 2 runs (22 atoms, 128 k-points, spin-polarised): 53 s (bands at 53 k-points) and 53 s (bands at 20 k-points) on 16 vCPUs (AMD EPYC).", "Together these used 25 vCPU-hours."]}}